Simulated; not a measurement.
{"property": "adsorption energy", "adsorbate": "HCl", "adsorbate_name": "hydrogen chloride", "adsorbate_formula": "HCl", "surface": "bare Re(0001)", "series": ["Adsorption of the hydrides of Si, P, S and Cl on bare Re(0001), changing the element", "Adsorption of the hydrogen halides on bare Re(0001), changing the halogen", "Adsorption of HCl on the close-packed faces of bare metals, changing the metal"], "definition": "The energy of the slab with one adsorbate, less those of the relaxed clean slab and the free adsorbate, so that a negative one means binding. It has no zero-point, thermal or spin–orbit term.", "method": "Plane-wave PAW DFT, with a dipole correction and Gaussian smearing of 0.2 eV, extrapolated to none. r²SCAN+rVV10 relaxed the slabs at a cutoff of 570 eV with a shifted 2×2 mesh, and their energies are single points with a Γ-centred 3×3 mesh. rev-vdW-DF2, vdW-DF2 and RPBE each relaxed the lowest structure and its references again, with no search of its own (so a looser form may be lower in it) and with the slab scaled to its own lattice, at 510 eV (570 for vdW-DF2). The free adsorbate is in a box, at Γ with 0.01 eV of smearing. The DFT code's cutoffs are the middle of a smooth edge, and its single points have its search for lower electronic states. The slab's runs have no spin.", "slab": "The slab was cut from the bulk crystal, with 4 atomic layers. The lowest 2 are held at the bulk's places. Its cell has 64 Re, and one adsorbate on one side, which is 0.95 per nm².", "search": "The learned potential PET-MAD with D3 and another learned potential proposed poses from 208 starts and 24 further moves. DFT took a few steps in 12 trials, and went on to relax 6. The search was for the whole molecule, and didn't look for its reactions, whose products may lie much lower. Starts were put in contact, so a barrier may lie between the gas and a structure here.", "known_errors": "Against 16 measured energies of NH₃ and small organic molecules on Cu, Ag, Au and Pt, r²SCAN+rVV10 failed our check. It missed them by 0.22 eV on average (31% of their mean), always binding too strongly, and changes between like cases by 0.22 eV (42%). The other methods' errors in the energies were 11% in rev-vdW-DF2, 34% in vdW-DF2 and 55% in RPBE (4 cases). None of those adsorbates had Cl. Against the RPA on its own structures, on Cu, Ru, Mo and TiN, r²SCAN+rVV10 bound molecules more strongly by 0.42 eV on average (44%, in 38 cases), and atoms and radicals by 0.45 eV (12%, in 17). rev-vdW-DF2 did so by 21% and 13%. In 70 random cases, two searches that were at least as thorough as this one differed by over 0.05 eV in five (by up to 1.2 eV, or about 50%), and in a sixth only one of them found a minimum with the molecule whole. So a lower structure is missed in a few per cent or more. In 25 cases, 1.3 to 2 times the area moved the energy by 0.02 eV on average (1%), and 0.19 at most. On ten metallic faces two more held layers moved CO's and O's energies by 0.06 eV on average (2%), and by 0.13 at most.", "adsorption_energy_eV": {"r²SCAN+rVV10": -0.41, "rev-vdW-DF2": -0.32, "vdW-DF2": -0.18, "RPBE": -0.04}, "agreement": "The 4 functionals agree on the sign. They span 0.37 eV, or 90% of r²SCAN+rVV10's value.", "lower_product_from_another_start": {"about": "So in r²SCAN+rVV10 the whole adsorbate is at best metastable. The barrier to this wasn't calculated and may be high, and other products may lie lower.", "binding": "It is split into Cl (bonded to the surface's Re) and H (bonded to the surface's Re). Within the adsorbate 1 Cl–H bond opened.", "energy_from_the_same_zero_eV": {"r²SCAN+rVV10": -2.67, "rev-vdW-DF2": -2.35, "vdW-DF2": -1.74, "RPBE": -1.74}}, "in_r²SCAN+rVV10": {"geometry": {"about": "A bond here is a distance within 0.4 Å of the sum of two covalent radii, or 0.3 Å with H.", "binding": "Its Cl is bonded to 1 Re of the surface.", "bonds_to_the_surface": {"adsorbate Cl to surface Re": {"ang": [2.7], "bond_index_ICOBI": [0.19]}}, "height_of_its_lowest_Cl_over_the_outermost_Re_ang": 2.75, "its_most_changed_bonds_free_and_adsorbed_ang": {"Cl–H": [[1.278, 1.292]]}, "largest_move_in_the_slab_but_for_H_ang": {"Re": 0.05}, "shortest_distance_to_its_periodic_images_ang": 9.92}, "parts_of_the_energy_eV": {"straining_the_slab": 0.03, "straining_the_adsorbate": 0.0, "joining_the_two_in_those_shapes": -0.44}, "rVV10's_term_within_the_whole_eV": -0.19, "bader_charges_e": {"net_on_the_adsorbate's_atoms": 0.02, "at_its_closest_bonds_before_and_after": {"adsorbate Cl": [-0.29, -0.3], "surface Re": [-0.08, 0.02]}}, "dipole_of_the_free_adsorbate_debye": 1.12, "work_function_clean_and_covered_eV": [5.11, 4.65], "d_band_centre_of_the_clean_site_from_the_fermi_level_eV": {"Re": -0.39}, "vibrations": {"about": "Harmonic and unscaled. The slab is fixed but for atoms bonded to the adsorbate (unless 6.5 or more times as heavy as their partner), so some modes are partly the slab's. The zero-point change is with all of it fixed. The adsorbed list has only modes with over 12% of their kinetic energy on the adsorbate. Modes against the surface are rough, and those under 100 cm⁻¹ aren't listed.", "free_per_cm": [2974], "adsorbed_per_cm": [2799, 372, 131, 113], "change_of_zero_point_energy_on_adsorption_eV": 0.03}, "structure": {"about": "In Å, from the slab's nearest atom, with z along the outward normal.", "cell_ang": [[11.006, 0.0, 0.0], [-5.503, 9.532, 0.0], [0.0, 0.0, 24.0]], "adsorbate": ["Cl 0.00 -0.03 2.70", "H 0.02 1.24 2.92"], "nearest_atoms_of_the_slab": ["Re 0.00 0.00 0.00", "Re 1.39 2.39 -0.06", "Re -1.38 2.39 -0.07", "Re 1.38 -2.40 -0.06", "Re -1.38 -2.40 -0.06", "Re 2.77 0.00 -0.06", "Re -2.76 0.00 -0.07", "Re 0.00 4.76 -0.05", "Re 0.00 -1.58 -2.13", "Re 1.37 0.79 -2.13"]}}, "as_the_other_functionals_relaxed_it": {"rev-vdW-DF2": {"lattice_longer_by_percent": 0.5, "bond_from_its_Cl_to_Re_ang": 2.72}, "vdW-DF2": {"lattice_longer_by_percent": 3.0, "binding": "No atom of it is within bonding distance of the surface, and it has no ordinary hydrogen bond.", "distance_from_its_Cl_to_Re_ang": 3.31}, "RPBE": {"lattice_longer_by_percent": 1.2, "binding": "No atom of it is within bonding distance of the surface, and it has no ordinary hydrogen bond.", "distance_from_its_H_to_Re_ang": 3.28}}, "orbital_levels_from_the_vacuum_eV": {"about": "An empty level within 1.2 eV of the vacuum is left out.", "r²SCAN+rVV10": {"free_adsorbate": {"highest_filled": -8.34}}}, "runs_below": "They are those on the slab with its adsorbate, and any that ran out of memory. The references' had like inputs, and are left out with their warnings. The first steps were stopped after six on purpose, which the DFT code can call a failure.", "run_times": ["relaxations with a learned potential, and not DFT (66 atoms): 18 s on one shared H100.", "search for poses with the learned potential PET-MAD-S 1.6.0 and D3 (66 atoms): 299 s on 16 vCPUs (Intel Xeon).", "r²SCAN+rVV10 first steps from several poses in the DFT code, 4 runs (66 atoms): 140 to 831 s each on 8 vCPUs (AMD EPYC).", "r²SCAN+rVV10 relaxation, 4 runs (66 atoms): 154 to 310 s each on 8 vCPUs (AMD EPYC).", "r²SCAN+rVV10 forces at displaced structures, for vibrations, in the DFT code (66 atoms): 630 s on 8 vCPUs (AMD EPYC).", "r²SCAN+rVV10 single point, 2 runs (66 atoms): 354 to 470 s each on 8 vCPUs (AMD EPYC).", "rev-vdW-DF2 relaxation, 2 runs (66 atoms): 72 to 86 s each on 8 vCPUs (AMD EPYC).", "rev-vdW-DF2 single point, 2 runs (66 atoms): 70 to 99 s each on 8 vCPUs (AMD EPYC, Intel Xeon).", "vdW-DF2 relaxation, 2 runs (66 atoms): 93 to 253 s each on 8 vCPUs (AMD EPYC).", "vdW-DF2 single point, 2 runs (66 atoms): 82 to 192 s each on 8 vCPUs (AMD EPYC, Intel Xeon).", "RPBE relaxation, 2 runs (66 atoms): 60 to 433 s each on 8 vCPUs (AMD EPYC).", "RPBE single point, 2 runs (66 atoms): 60 to 63 s each on 8 vCPUs (AMD EPYC)."]}